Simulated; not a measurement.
{"formula": "HfB2O5", "space_group": "P2_1/c", "property": "the elastic constants, and the bulk, shear and Young's moduli", "method": {"name": "small strains, starting from the crystal as relaxed in PBE+D3", "program": "our DFT code", "run_in": "PBE+D3", "as_run": ["Our DFT code strained the relaxed crystal, in PBE+D3."], "in_general": "The cell is strained slightly along each independent direction, its atoms are relaxed, and the elastic constants are read from the stresses, in the ground state's own method and magnetic order. The moduli are Hill's means for a dense polycrystal at 0 K. They say how a perfect crystal gives at first, and nothing of when it yields or breaks. Our DFT code, VASP or ABINIT gives the forces and stresses, and our own scripts fit the constants to them. Outside our DFT code they also relax the atoms, and they correct VASP's stress for its cutoff."}, "notes": ["Our DFT code strained the relaxed crystal, in PBE+D3."], "values": {"bulk_modulus_in_GPa": 225, "shear_modulus_in_GPa": 139, "Young's_modulus_in_GPa": 345}, "structure": {"cell": {"a": 4.4, "b": 6.933, "c": 8.994, "beta": 90.76}, "sites": [["Hf", "4e", 0.0016, 0.1127, 0.1708], ["B", "4e", 0.4648, 0.0868, 0.6664], ["B", "4e", 0.4725, 0.7294, 0.5766], ["O", "4e", 0.2125, 0.5898, 0.8211], ["O", "4e", 0.2314, 0.597, 0.5321], ["O", "4e", 0.3049, 0.1553, 0.808], ["O", "4e", 0.3287, 0.6047, 0.1503], ["O", "4e", 0.3469, 0.2214, 0.5543]], "relaxed_in": "PBE+D3", "starting_structure": "a calculated one from the Materials Project"}, "notes_on_the_results": {"notes": ["Elastic constants in GPa (atoms relaxed under strains of about 1%, x along a and y in the plane of a and b): C₁₁ = 394, C₁₂ = 137, C₁₃ = 104, C₂₂ = 439, C₂₃ = 149, C₃₃ = 435, C₄₄ = 149, C₅₅ = 131, C₆₆ = 126, C₁₅ = −26.1, C₂₅ = −0.5, C₃₅ = −25.8, C₄₆ = −9.1.", "A polycrystal, by Hill's mean: bulk modulus 225 GPa, shear modulus 139 GPa, Young's modulus 345 GPa, Poisson's ratio 0.24."]}, "run_times": {"this_calculation": ["Our DFT code, PBE+D3 relaxation in a fixed cell for the elastic constants, 9 runs (32 atoms, 72 k-points): from 18 s (5 steps) to 34 s (6 steps) on 16 vCPUs, summing to 3.6 min."]}}